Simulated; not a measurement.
{"formula": "AgIn3As2Te2", "space_group": "P-4m2", "property": "band gap", "method": {"name": "HSE06, without phonons or spin–orbit coupling, but for the values that name the coupling", "program": "dft", "known_error": "In our tests on 80 compounds of Cu or Ag, HSE06 missed the measured gap by 0.35 eV on average, and was usually too narrow."}, "notes": ["The change that spin–orbit coupling makes to the gap is from HSE06 made self-consistent with it.", "The remaining notes are on the crystal's structure and ground state.", "r²SCAN+rVV10 puts Cu's and Ag's filled d levels too high, so such a compound's gap is typically 0.6 to 1.1 eV too narrow, and can close."], "caution": "Some of these results are doubtful; see the notes after them.", "values": {"band_gap_eV": 0.42, "gap_type": "direct", "valence_top_at": "Γ", "conduction_bottom_at": "Γ", "least_direct_gap_eV": 0.42, "band_gap_with_spin_orbit_eV": 0.25, "least_direct_gap_with_spin_orbit_eV": 0.25}, "structure": {"cell": {"a": 4.389, "c": 12.742}, "sites": [["Ag", "1a", 0, 0, 0], ["In", "1d", 0, 0, 0.5], ["In", "2f", 0.5, 0.5, 0.2669], ["As", "2g", 0, 0.5, 0.3833], ["Te", "2g", 0, 0.5, 0.8693]], "relaxed_in": "r²SCAN+rVV10", "starting_structure": "a calculated one, made by putting other elements into a structure from the Materials Project or the Crystallography Open Database and relaxing it with the learned potential PET-OMat"}, "ground_state": {"method": "r²SCAN+rVV10", "program": "dft", "energy_above_hull_meV_per_atom": 10, "band_gap_eV": 0.0, "band_gap_with_spin_orbit_eV": 0.0, "magnetic_order": "none"}, "notes_on_the_results": {"notes": ["In so narrow a gap the coupling may have inverted the bands, which this calculation doesn't check."]}, "run_times": {"this_property": ["HSE06 single point with band energies, 4 runs (8 atoms): from 19 s (50 k-points, bands at 1 k-point) to 35 s (72 k-points, bands at 3 k-points) on 16 vCPUs (AMD EPYC), summing to 98 s.", "HSE06 single point, 2 runs (8 atoms): 29 s (50 k-points) and 30 s (72 k-points) on 16 vCPUs (AMD EPYC).", "HSE06+SOC single point with band energies, 3 runs (8 atoms, 50 k-points): from 1.8 min to 2.5 min (both of those: bands at 3 k-points) on 32 vCPUs (AMD EPYC), summing to 6.2 min.", "Together these used 4.0 vCPU-hours."]}}